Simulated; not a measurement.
{"step": "N2O* → N2* + O*", "covered_by": "Cl*, 8 in the cell, or 7.8 a nm²", "face": "Ir(111)", "about": "Part of a network of reactions for the thermal atomic layer deposition of Ir on itself. The slab was cut from the crystal at rev-vdW-DF2's lattice (a = 3.859 Å), and is 11.1 Å thick, with its lowest 67% of atoms held. In rev-vdW-DF2's tests of this slab with Cl, CO and an adatom, a finer k-mesh than the energies' moved an energy of adsorption by up to 0.02 eV (1.0%), a wider cell (where the site was the same) by 0.05 eV (2.3%), and more held layers by 0.06 eV (2.9%), where the percentages are of those energies' mean size.", "method": "Plane-wave PAW DFT in our DFT code. rev-vdW-DF2 made the structures and vibrations, from starts that learned potentials proposed, and r²SCAN+rVV10, optB88-vdW and RPBE are single points on those structures. optB88-vdW is close kin to rev-vdW-DF2, so their agreement shows little. RPBE has no dispersion, so it binds large fragments too weakly, to the slab and to each other. A star marks what is adsorbed. Energies are electronic, with no zero-point energy unless they say so. PET-MAD ran with D3 dispersion. The slab is Ir96, with its lowest 64 atoms held, in a cell of 1.03 nm² by 27.5 Å, with a dipole correction. Its k-mesh is 2×2 shifted for structures and 3×3 shifted for energies, which are extrapolated from a Gaussian smearing of 0.2 eV. Each energy had a search for lower electronic states. rev-vdW-DF2's also tested for a magnet, and the other methods have spin only where it found one. In a bond or a structure the slab's atoms are marked (s) and the layer's (l), and z is from the slab's highest atom under the layer alone. Atoms count as bonded within 1.22 times the sum of their covalent radii plus 0.1 Å, and hollows of different stacking aren't told apart. Wavenumbers are with the slab held still, so by the reduced mass the stretch of a bond to one of its atoms is too low, by up to about half where that atom is much the lighter. The layer is held still too, so the stretch of a heavy atom's bond to one of its light atoms can be several times too low. The layer's copies are spectators, and whatever the equation names is added to them. Every structure has that same count, which stay whole on the slab but are arranged anew, and its energy is taken against the layer alone, as its own search arranged it, which needn't be the lowest way. What is added can squeeze the spectators into the rest of a small cell, which can cost more than on a wide face at this coverage. Only a metal atom that is added, bare or in a complex, may bond to spectators, and not if one of its ligands is their like. Any other bond to one counts as another species, and so as another step. Whether such a layer would form, or last at a process's temperature, isn't tested here. Each reactant and product is at its lowest found, in a cell of its own with the whole layer. But N2O* was sought by landing the free molecule, so a lower form may lie behind a barrier. A path may pass through such a form, and the values still count from the given one.", "the_layer_alone_in_rev-vdW-DF2": {"copies_by_their_bonds": {"Cl to 1 Ir": 4, "Cl to 3 Ir": 4}}, "search": "The learned potential PET-MAD began 18 scans and 40 guesses with the bonds half made, tried tops in 64 further arrangements of the spectators, and refined the lowest. DFT tried 3 of its lowest paths, and a lower one may exist. Moves between sites, of the spectators too, are taken to be faster than the step.", "known_errors": ["Against 15 barriers of small molecules on Ru, Rh, Ir and NiAl, derived from measurements (three are those of functionals that match molecular beams, one of them RPBE), the mean absolute error was 0.41 eV (46% of the mean size) in rev-vdW-DF2, 0.50 (55%) in r²SCAN+rVV10, 0.35 (39%) in optB88-vdW and 0.16 (18%) in RPBE. On average rev-vdW-DF2 put the 7 from the gas 0.56 eV (77%) too low, the 5 splittings on the surface 0.29 eV (31%) too low and the 3 recombinations 0.28 eV (22%) too high. In rev-vdW-DF2, 29 differences between them of over 0.2 eV (0.87 on average) were 58% off, and 86% had the right sign. So rev-vdW-DF2 missed our pass mark (0.2 eV and 25%, with differences under 50% off and 85% right in sign). RPBE met it. Trends between faces are barely tested. No measured case had a halogen, a precursor or a large ligand, or was on Mo or a silicide.", "That check is of clean faces. Among spectators only two values were checked, water's binding among O on Ru and CO's barrier to burning among O on Rh (with 0.44 of a layer, against the measured 0.5), and the mean absolute error was 0.18 eV (20% of the mean size) in rev-vdW-DF2, 0.33 (37%) in r²SCAN+rVV10, 0.18 (21%) in optB88-vdW and 0.27 (30%) in RPBE. These are too few for a pass.", "A lower arrangement may exist. A fragment that is no step's reactant has seldom had such a start.", "Of 161 random states and tops on covered faces, a search twice as long from another seed found one lower by over 0.1 eV for 29 (18%), by 1.12 eV at most, and only a higher one for 25. It found one for 1 of the 2 that had none.", "In 14 random cases with no spin in the narrower cells, VASP's r²SCAN+rVV10 gave the saddles' heights over their two ends within 0.008 eV of this program's on average (1.0% of their mean size), and 0.04 eV at worst."], "outcome": "The top is a saddle that was converged on DFT's forces, with a negative curvature along its mode. DFT relaxations from its two sides gave the structures before and after it. Those could stop at 0.05 eV/Å, so either may be a shelf and no true minimum.", "top_above_the_reactants_eV": {"covered": {"rev-vdW-DF2": 0.42, "r²SCAN+rVV10": 0.44, "optB88-vdW": 0.4, "RPBE": 1.41, "range": "1.01 eV, 151% of their mean size (0.04 eV without RPBE)"}, "clean": {"rev-vdW-DF2": 0.03, "r²SCAN+rVV10": 0.05, "optB88-vdW": 0.02, "RPBE": 0.04}}, "top_above_the_free_molecule_eV": {"covered": {"rev-vdW-DF2": 0.25, "r²SCAN+rVV10": 0.22, "optB88-vdW": 0.17, "RPBE": 1.48, "range": "1.31 eV, 247% of their mean size (0.08 eV without RPBE)", "signs": "agree"}, "clean": {"rev-vdW-DF2": -0.53, "r²SCAN+rVV10": -0.7, "optB88-vdW": -0.57, "RPBE": 0.29}}, "top_above_the_products_eV": {"covered": {"rev-vdW-DF2": 1.86, "r²SCAN+rVV10": 2.2, "optB88-vdW": 1.89, "RPBE": 1.87, "range": "0.34 eV, 17% of their mean size (0.34 eV without RPBE)"}, "clean": {"rev-vdW-DF2": 2.36, "r²SCAN+rVV10": 2.55, "optB88-vdW": 2.38, "RPBE": 2.38}}, "reaction_energy_eV": {"covered": {"rev-vdW-DF2": -1.44, "r²SCAN+rVV10": -1.75, "optB88-vdW": -1.48, "RPBE": -0.45, "range": "1.30 eV, 102% of their mean size (0.31 eV without RPBE)", "signs": "agree"}, "clean": {"rev-vdW-DF2": -2.32, "r²SCAN+rVV10": -2.5, "optB88-vdW": -2.36, "RPBE": -2.34}}, "rise_of_the_top_from_the_clean_face_eV": {"rev-vdW-DF2": 0.78, "r²SCAN+rVV10": 0.92, "optB88-vdW": 0.74, "RPBE": 1.18, "range": "0.44 eV, 49% of their mean size (0.18 eV without RPBE)", "signs": "agree"}, "entrance": {"about": "A rough estimate of what it costs to get through the layer. PET-MAD pressed the molecule through the layer onto the slab and lifted it off in several ways, and DFT relaxed only the highest point of the lowest one or two, with the height of its centre held and springs that keep its bonds from stretching far, which can raise it. A point whose layer then moved by over 0.8 Å is passed over, so the easiest way in may be lower. It lay 3.3 Å from the slab. That is no saddle, it includes any rearranging of the layer, and the factor has no entropy. The layer moved by up to 0.4 Å in that relaxation, so a point further in may lie higher.", "above_the_free_molecule_eV": {"rev-vdW-DF2": 0.17, "r²SCAN+rVV10": 0.1, "optB88-vdW": 0.09, "RPBE": 0.69, "range": "0.60 eV, 229% of their mean size (0.08 eV without RPBE)", "signs": "agree"}, "°C": [200, 300, 400], "log10_Boltzmann_factor": {"rev-vdW-DF2": [-1.8, -1.5, -1.3], "r²SCAN+rVV10": [-1.1, -0.9, -0.8], "optB88-vdW": [-1.0, -0.8, -0.7], "RPBE": [-7.4, -6.1, -5.2], "range": [6.4, 5.3, 4.5], "range_without_RPBE": [0.8, 0.7, 0.6]}}, "rates": {"about": "By transition-state theory, at kT/h over the highest in free energy of the top and the two sides, with no tunnelling, diffusion or count of equivalent paths. Where two fragments meet, a constant is per site, and is to be multiplied by both coverages. The adsorbate's atoms vibrate harmonically on a rigid slab, with imaginary modes and those under 50 cm⁻¹ raised to that, which understates the entropy of what is loosely bound. They leave out the layer's own vibrations and the entropy of its arrangements.", "°C": [200, 300, 400], "forward": {"rev-vdW-DF2_zero_point_change_to_the_top_eV": -0.06, "rev-vdW-DF2_prefactor_over_the_top_at_300_°C_per_s": "1.8e+10", "log10_rate_constant_per_s": {"rev-vdW-DF2": [6.4, 7.0, 7.5], "r²SCAN+rVV10": [6.2, 6.9, 7.3], "optB88-vdW": [6.6, 7.2, 7.7], "RPBE": [-4.2, -1.7, 0.1], "range": [10.8, 8.9, 7.6], "range_without_RPBE": [0.4, 0.3, 0.4]}}, "backward": {"rev-vdW-DF2_zero_point_change_to_the_top_eV": -0.05, "rev-vdW-DF2_prefactor_over_the_top_at_300_°C_per_s": "4.7e+12", "log10_rate_constant_per_s": {"rev-vdW-DF2": [-6.7, -3.3, -0.9], "r²SCAN+rVV10": [-10.2, -6.2, -3.4], "optB88-vdW": [-6.9, -3.5, -1.1], "RPBE": [-6.7, -3.3, -0.9], "range": [3.5, 2.9, 2.5], "range_without_RPBE": [3.5, 2.9, 2.5]}}, "from_the_gas": {"about": "Of an ideal gas that is trapped at every collision, and then either leaves or takes this step, on 15 sites a nm². It assumes a free way to where the path begins, which may be a ready hole in the layer, so the real chance may be orders of magnitude lower, as by the entrance's factor.", "collisions_per_site_and_s_at_10_Pa": [12000.0, 11000.0, 10000.0], "log10_chance_per_collision_if_the_way_in_is_free": {"rev-vdW-DF2": [-6.4, -5.9, -5.5], "r²SCAN+rVV10": [-6.0, -5.6, -5.3], "optB88-vdW": [-5.6, -5.2, -4.9], "RPBE": [-19.4, -16.7, -14.7], "range": [13.8, 11.5, 9.8], "range_without_RPBE": [0.8, 0.7, 0.6]}}}, "in_rev-vdW-DF2": {"apart": {"N2O*": "it lies clear of the slab", "N2*": "N to 1 Ir", "O*": "O to 3 Ir"}, "along_the_path": {"before": {"eV_against_the_top_on_the_structures_mesh": 0.0, "parting_N2–O3_Å": 1.4, "bonded": "N to 1 Ir; O to 1 Ir"}, "top": {"eV_against_the_top_on_the_structures_mesh": 0.0, "parting_N2–O3_Å": 1.46, "bonded": "N to 1 Ir; O to 1 Ir"}, "after": {"eV_against_the_top_on_the_structures_mesh": -1.13, "parting_N2–O3_Å": 2.83, "bonded": "N to 1 Ir; O to 1 Ir"}}, "at_the_top": {"bonds_to_the_slab_Å": {"N1–Ir(s)": [1.95], "O3–Ir(s)": [1.98]}, "own_bonds_Å": {"N1–N2": 1.19, "N2–O3": 1.46}, "bader_charge_e": -0.64, "bader_charges_e": {"N1": -0.26, "N2": 0.14, "O3": -0.52}, "work_function_eV": {"the_layer_alone": 6.01, "with_it": 6.14}, "wavenumbers_cm-1": "301i 146 207 221 389 408 459 658 1602", "to_the_nearest_spectators_Å": ["O3–Cl(l) 2.72", "N1–Cl(l) 3.02", "O3–Cl(l) 3.07"], "structure_Å": "N1 0.00 0.00 1.93; N2 0.50 -0.83 2.62; O3 1.14 -1.96 1.95; Ir(s) -0.16 0.26 0.00; Ir(s) 1.20 -2.07 -0.03; Cl(l) 2.47 -4.31 2.29; Cl(l) -1.49 2.59 2.32; Cl(l) -1.46 -3.58 1.89"}}, "notes": ["N2O* is bound differently on the clean face (N to 1 Ir; O to 1 Ir), so the two faces' values are of unlike states."], "run_times": ["a search for a fragment's layers with the learned potential PET-MAD (112 atoms): 2,053 s on 16 vCPUs (AMD EPYC).", "anneals by molecular dynamics, and relaxations with a learned potential, and not DFT (104 atoms): 101 s on one shared H100.", "relaxations with a learned potential, and not DFT (104 atoms): 1 s on one shared H100.", "rev-vdW-DF2 relaxation of a slab in our DFT code, 5 runs (104 atoms): 65 to 344 s each on 16 vCPUs (AMD EPYC, Intel Xeon).", "rev-vdW-DF2 single point on a slab in our DFT code, with a search for lower electronic states, 3 runs (104 to 107 atoms): 75 to 554 s each on 16 vCPUs (AMD EPYC).", "a search for a fragment's poses with the learned potential PET-MAD (99 atoms): 608 s on 16 vCPUs (AMD EPYC).", "a search for a step's saddles with the learned potential PET-MAD, 2 runs (99 to 107 atoms): 1,178 to 2,341 s each on 16 vCPUs (AMD EPYC).", "a search for a fragment's poses among spectators with the learned potential PET-MAD (107 atoms): 757 s on 16 vCPUs (AMD EPYC).", "rev-vdW-DF2 search for a saddle and its ends in our DFT code, with the learned potential PET-MAD choosing the steps (107 atoms): 1,213 s on 16 vCPUs (AMD EPYC).", "r²SCAN+rVV10 single point on a slab in our DFT code, with a search for lower electronic states, 2 runs (104 to 107 atoms): 242 to 450 s each on 16 vCPUs (AMD EPYC, Intel Xeon).", "optB88-vdW single point on a slab in our DFT code, with a search for lower electronic states, 2 runs (104 to 107 atoms): 56 to 127 s each on 16 vCPUs (AMD EPYC, Intel Xeon).", "RPBE single point on a slab in our DFT code, with a search for lower electronic states, 2 runs (104 to 107 atoms): 60 to 203 s each on 16 vCPUs (AMD EPYC, Intel Xeon).", "rev-vdW-DF2 force constants of an adsorbate by finite differences in our DFT code (107 atoms): 571 s on 16 vCPUs (AMD EPYC)."]}